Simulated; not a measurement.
{"formula": "YPd8Pt4", "space_group": "I4/mmm", "property": "electric field gradients and quadrupole couplings", "method": {"name": "r²SCAN", "program": "our DFT code", "known_error": "In our tests on 74 crystals, 83 quadrupole couplings of various elements lay typically 10% from the measured ones, and within 25% four times in five, though small ones can be far off."}, "notes": ["The gradients are for atoms at rest. Vzz is the tensor's principal value of largest size. A coupling is the size of eQVzz/h, for the isotope's tabulated quadrupole moment Q (Stone, IAEA, INDC(NDS)-0833, 2021). A site's number counts its element's sites in the structure's order. The gradients are calculated with harder PAW data than usual, which can change the gradients at elements other than Pt by about a tenth.", "Spin–orbit coupling is left out, which can move the gradients at and beside Pt. In our tests it moved some heavy elements' by next to nothing, and Bi's in Bi₂Se₃ by over half."], "caution": "Some of these results are doubtful; see the notes after them.", "values": {"sites": {"Y": {"Vzz_1e21_V_per_m2": 0.69, "asymmetry": 0.0}, "Pd1": {"Vzz_1e21_V_per_m2": -1.09, "asymmetry": 0.48, "isotope": "105Pd", "quadrupole_coupling_size_MHz": 17.5, "highest_NQR_line_MHz": 5.03}, "Pd2": {"Vzz_1e21_V_per_m2": 1.93, "asymmetry": 0.54, "isotope": "105Pd", "quadrupole_coupling_size_MHz": 30.7, "highest_NQR_line_MHz": 8.77}}}, "structure": {"cell": {"a": 9.025, "c": 5.265}, "sites": [["Y", "2a", 0, 0, 0], ["Pd", "8i", 0.3454, 0, 0], ["Pd", "8j", 0.2832, 0.5, 0], ["Pt", "8f", 0.25, 0.25, 0.25]], "relaxed_in": "r²SCAN", "starting_structure": "a calculated one from the Alexandria database"}, "ground_state": {"method": "r²SCAN", "program": "our DFT code", "energy_above_hull_meV_per_atom": 55, "magnetic_order": "none"}, "notes_on_the_results": {"notes": ["At Pt, a coarser mesh of k-points changes the gradient by 17%.", "By Löwdin's projections, Pt's d orbitals hold 8.94 electrons, and dxy + dx²−y² − (dxz + dyz)/2 − dz² is −0.12, with z along the axis of Vzz. These counts move charge from anions to cations, so they compare only between sites with like neighbours, and to about 0.03 electron. A positive imbalance makes Vzz more positive, but uneven p orbitals, which aren't counted, often outweigh it.", "The gradient at Pd1, Pd2 and Pt is what is left of large parts that cancel. In our repeats of gradients over 0.3 × 10²¹ V/m² that passed our other checks, our DFT code's and VASP's sizes differed by over a quarter at 3 of 36 sites of Pd and 12 of 55 of Pt.", "At Y, Pd1 and Pd2, a coarser mesh of k-points may change the gradient by up to a quarter, or by 0.04 × 10²¹ V/m² where it is small."]}, "run_times": {"this_property": ["Our DFT code, r²SCAN single point with electric field gradients (13 atoms, 864 k-points, 800 eV cutoff): 29 s on 16 vCPUs (Intel Xeon).", "Our DFT code, r²SCAN single point with electric field gradients (13 atoms, 500 k-points, 800 eV cutoff): 86 s on 4 vCPUs (Intel Xeon).", "Our DFT code, r²SCAN single point (13 atoms, 500 k-points): 25 s on 4 vCPUs (AMD EPYC).", "Together these used 15 vCPU-minutes."]}}